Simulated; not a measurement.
{"formula": "Nb2NiGe2", "space_group": "C2/m", "property": "electric field gradients and quadrupole couplings", "method": {"name": "r²SCAN", "program": "our DFT code", "known_error": "In our tests on 74 crystals, 83 quadrupole couplings of various elements lay typically 10% from the measured ones, and within 25% four times in five, though small ones can be far off."}, "notes": ["The gradients are for atoms at rest. Vzz is the tensor's principal value of largest size. A coupling is the size of eQVzz/h, for the isotope's tabulated quadrupole moment Q (Stone, IAEA, INDC(NDS)-0833, 2021). A site's number counts its element's sites in the structure's order.", "The gradient at Ni is less sure than the known error says. In our repeats of gradients over 0.3 × 10²¹ V/m² that passed our other checks, our DFT code's and VASP's sizes differed by over a quarter at 17 of 48 sites of Ni and 12 of 44 of Ir, against 4% of all others."], "caution": "Some of these results are doubtful; see the notes after them.", "values": {"sites": {"Nb1": {"Vzz_1e21_V_per_m2": -4.01, "asymmetry": 0.74, "Vzz_axis": "at 56° to its shortest bond (to Ge)", "isotope": "93Nb", "quadrupole_coupling_size_MHz": 31.0, "highest_NQR_line_MHz": 4.93}, "Nb2": {"Vzz_1e21_V_per_m2": -2.42, "asymmetry": 0.11, "Vzz_axis": "at 47° to its shortest bond (to Ge)", "isotope": "93Nb", "quadrupole_coupling_size_MHz": 18.7, "highest_NQR_line_MHz": 3.11}, "Ni": {"Vzz_1e21_V_per_m2": 2.52, "asymmetry": 0.31, "isotope": "61Ni", "quadrupole_coupling_size_MHz": 9.87, "highest_NQR_line_MHz": 5.01}, "Ge1": {"Vzz_1e21_V_per_m2": 9.36, "asymmetry": 0.28, "isotope": "73Ge", "quadrupole_coupling_size_MHz": 44.3, "highest_NQR_line_MHz": 7.34}, "Ge2": {"Vzz_1e21_V_per_m2": 6.91, "asymmetry": 0.49, "isotope": "73Ge", "quadrupole_coupling_size_MHz": 32.7, "highest_NQR_line_MHz": 5.35}}}, "structure": {"cell": {"a": 9.736, "b": 3.77, "c": 9.326, "beta": 117.89}, "sites": [["Nb", "4i", 0.0161, 0, 0.177], ["Nb", "4i", 0.193, 0, 0.6066], ["Ni", "4i", 0.2942, 0, 0.1587], ["Ge", "4i", 0.3495, 0, 0.937], ["Ge", "4i", 0.4685, 0, 0.6145]], "relaxed_in": "r²SCAN", "starting_structure": "a calculated one from the Open Quantum Materials Database"}, "ground_state": {"method": "r²SCAN", "program": "our DFT code", "energy_above_hull_meV_per_atom": 34, "magnetic_order": "none"}, "notes_on_the_results": {"notes": ["By Löwdin's projections, Nb1's d orbitals hold 4.39 electrons, and dxy + dx²−y² − (dxz + dyz)/2 − dz² is −0.10, with z along the axis of Vzz; Nb2's d orbitals hold 4.38 electrons, and dxy + dx²−y² − (dxz + dyz)/2 − dz² is −0.07, with z along the axis of Vzz. These counts move charge from anions to cations, so they compare only between sites with like neighbours, and to about 0.03 electron. A positive imbalance makes Vzz more positive, but uneven p orbitals, which aren't counted, often outweigh it.", "At Ni, Ge1 and Ge2, a coarser mesh of k-points may change the gradient by up to a quarter, or by 0.04 × 10²¹ V/m² where it is small."]}, "run_times": {"this_property": ["Our DFT code, r²SCAN single point with electric field gradients, 2 runs (10 atoms): 25 s (1,512 k-points) and 43 s (3,024 k-points) on 16 vCPUs (AMD EPYC).", "Our DFT code, r²SCAN single point (10 atoms, 588 k-points): 17 s on 16 vCPUs (AMD EPYC).", "Together these used 23 vCPU-minutes."]}}